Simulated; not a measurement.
{"formula": "BaCa5As4", "space_group": "C2/m", "property": "band gap under pressure", "method": {"name": "r²SCAN+rVV10, from cells of slightly less and more volume with the shape and atoms relaxed, at 0 K", "program": "dft", "known_error": "In our tests of r²SCAN on nine mostly stiff crystals without moments, the gap's dE/d ln V was on average 1.0 eV from the measured one and its dE/dP 7 meV per GPa, though a soft crystal's error per GPa can be many times that."}, "caution": "Some of these results are doubtful; see the notes after them.", "values": {"gap_slope_with_pressure_meV_per_GPa": null, "gap_slope_with_log_volume_eV": null, "least_direct_gap_slope_with_log_volume_eV": null, "hydrostatic_bulk_modulus_GPa": 23.9}, "structure": {"cell": {"a": 17.552, "b": 4.68, "c": 7.497, "beta": 95.04}, "sites": [["Ba", "2a", 0, 0, 0], ["Ca", "2c", 0, 0, 0.5], ["Ca", "4i", 0.3252, 0, 0.0096], ["Ca", "4i", 0.336, 0, 0.5205], ["As", "4i", 0.1915, 0, 0.2427], ["As", "4i", 0.4529, 0, 0.2686]], "relaxed_in": "r²SCAN+rVV10", "starting_structure": "a calculated one from the Alexandria database"}, "ground_state": {"method": "r²SCAN+rVV10", "program": "dft", "energy_above_hull_meV_per_atom": 107, "band_gap_eV": 1.04, "magnetic_order": "none"}, "notes_on_the_results": {"notes": ["With 2% less and more volume (steps of 0.02 in ln V), and the shape and atoms relaxed, the pressure changes by +0.47 and −0.49 GPa, which is a bulk modulus of 23.9 GPa. Each 1% of volume changes a by 1.10%, b by −0.27% and c by 0.15%, and the angles too.", "The r²SCAN+rVV10 gap changes by −141 meV when squeezed and by +100 meV when stretched. Those make no single slope. The squeezed side alone gives a dE/d ln V of 7.04 eV and the stretched side 5.01, and neither counts as a result.", "The least direct gap changes by −117 meV when squeezed and by +88 meV when stretched. Those make no single slope. The squeezed side alone gives a dE/d ln V of 5.87 eV and the stretched side 4.42, and neither counts as a result.", "The remaining notes are on the crystal's structure and ground state.", "At its size, the gap in r²SCAN+rVV10 is typically 20 to 40% too narrow, by our tests, and can be under half the real one."]}, "run_times": {"this_property": ["r²SCAN+rVV10 relaxation in a fixed cell, 9 runs (10 atoms, 150 k-points): from 10 s (3 steps) to 20 s (4 steps) on 16 vCPUs (AMD EPYC), summing to 2.3 min.", "r²SCAN+rVV10 single point with band energies, 3 runs (10 atoms): from 6 s (36 k-points, bands at 51 k-points) to 11 s (100 k-points, bands at 50 k-points) on 16 vCPUs (AMD EPYC), summing to 25 s.", "Together these used 43 vCPU-minutes."]}}